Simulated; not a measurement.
{"formula": "La2Pt4CuGa3", "space_group": "P-4m2", "property": "optical response and colour of a metal", "method": {"name": "r²SCAN", "program": "dft", "known_error": "In our tests on 21 metals, its reflectance near 633 nm missed the measured one by 4 percentage points in the median, but by 19 to 28 in copper, TiN and AuAl₂, and in an earlier test by 38 in VN."}, "notes": ["The spectrum is that of independent particles, without local fields or spin–orbit coupling. The free electrons' damping isn't calculated, but taken as 0.1 eV. The transitions between bands are smeared by 0.1 eV, and their lifetimes, which would smooth peaks and dips, are left out.", "A reflectance is a flat surface's at normal incidence, and the colour is that of its mirror reflection in daylight. They and ε are means over polarisations. The film is free-standing and has that mean ε, and the sunlight is AM1.5G. The sphere is far smaller than the wavelength, and a value for a range is a mean over photon energy.", "r²SCAN misplaces the f levels of La, so the transitions from or to them are unreliable.", "The lowest plasmon is taken as the first energy at which ε₁ rises through zero with an ε₂ under 2, or under 5 if that zero is sharp. The strongest peak of energy loss can lie far higher. Over 8 eV ε₁ often grazes zero, so the plasmon can be many eV wide, and another zero could have counted. Its energy hasn't been tested against measurement."], "values": {"unscreened_plasma_energy_of_free_electrons_eV": 3.9, "least_unscreened_plasma_energy_over_polarisations_eV": 3.01, "polarisation_of_plasmon_and_onset": "across c", "lowest_plasmon_eV": 13.21, "interband_onset_eV": null, "reflectance_percent": {"450 nm": 48, "550 nm": 50, "633 nm": 59, "650 nm": 60}, "permittivity_at_633_nm": {"ε1": -6.5, "ε2": 16}, "interband_ε2": {"0.5 eV": 84, "0.75 eV": 54, "1 eV": 35, "1.25 eV": 28, "1.5 eV": 22, "2 eV": 15, "3 eV": 10, "5 eV": 8.2}, "plasmonic_quality_−ε1/ε2_at_633_nm": 0.42, "colour_CIELAB": {"L*": 77, "a*": 6, "b*": 4, "C*": 7}, "sunlight_absorbed_by_an_opaque_piece_percent": 40, "daylight_through_a_10_nm_film_percent": 33, "width_of_hyperbolic_range_eV": 0.0, "absorption_of_a_small_sphere_in_water_um2_per_um3": {"400 to 700 nm": 20, "700 to 1350 nm": 5.5}, "mean_interband_ε2_from_800_to_2500_nm": 42}, "structure": {"cell": {"a": 4.191, "c": 10.884}, "sites": [["La", "2g", 0, 0.5, 0.2585], ["Pt", "1a", 0, 0, 0], ["Pt", "1b", 0.5, 0.5, 0], ["Pt", "2g", 0, 0.5, 0.6375], ["Cu", "1c", 0.5, 0.5, 0.5], ["Ga", "1d", 0, 0, 0.5], ["Ga", "2g", 0, 0.5, 0.8694]], "relaxed_in": "r²SCAN", "starting_structure": "a calculated one from the Alexandria database"}, "ground_state": {"method": "r²SCAN", "program": "dft", "energy_above_hull_meV_per_atom": 14, "magnetic_order": "none"}, "notes_on_the_results": {"notes": ["The free electrons' plasma energy is 3.90 eV (4.3 across c and 3.0 along c). The plasmon is given for light polarised across c, where the crystal conducts best. That polarisation's ε₁ first rises through zero at 3.52 eV, but with an ε₂ of 8.2 that is too damped to count as a plasmon. The lowest zero that is sharp, or has little loss, is the plasmon at 13.21 eV.", "For light polarised across c, the ε₂ of the transitions between bands is already over 1 at 0.3 eV, the lowest energy that is looked at, so no onset is given. A clear window, in which it stays under 1 just above the plasmon, is looked for only where the plasmon lies under 5 eV.", "At 633 nm, depending on the polarisation, it reflects 61% across c and 57% along c, a contrast of 3 points by the unrounded values.", "The absorption of a small sphere of it in water has no strong, clear peak between 0.5 and 5 eV, but rises to 58 μm² per μm³ by 5 eV. The sphere's plasmon needs ε₁ near −3.5 and a small ε₂.", "From 2.93 eV to 3.51 eV, ε₁ is negative for one polarisation and positive for another, and that is the widest of several such stretches. But to count as hyperbolic it has to be larger in size than ε₂ in both, and no such range is 0.05 eV wide. Within that stretch it comes nearest at 3.15 eV, where ε is −2.0 + 9.3i across c and 1.9 + 8.7i along c."]}, "run_times": {"this_property": ["r²SCAN single point with independent-particle optics (10 atoms, 324 k-points, 162-point k-mesh for the optics, 179 bands, k·p interpolation between the k-points): 2.6 min on 4 vCPUs (AMD EPYC)."]}}